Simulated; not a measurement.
{"formula": "Fe(OH)Cl", "space_group": "P2_1/c", "property": "magnetic ordering temperature, exchange couplings and magnons", "method": {"name": "r²SCAN+U+rVV10 (U = 2.5 eV on Fe) fit to collinear orders' energies, with a classical Monte Carlo", "program": "The DFT code and UppASD 6.0.2", "known_error": "On oxides and fluorides with a U it was mostly too low, and came within a quarter of the measured ordering temperature for 7 of 9 in our first test but only 1 of 11 in a second, where it gave 0.1 to 2 times the measured one, and it was far too high for a ferromagnetic iodide."}, "notes": ["The couplings are from the energies of collinear orders, with the relaxed crystal held. 25 runs were made, in cells of up to 32 atoms. The k-meshes have 24 to 40 points.", "The magnons are from linear spin-wave theory without anisotropy.", "The Curie–Weiss temperature is much rougher than an ordering temperature, and can have the wrong sign where couplings compete.", "A coupling's neighbours are the number of such pairs that an atom of its first site has, on average.", "With the same couplings, quantum spins S would have mean-field and Curie–Weiss temperatures (S + 1)/S times as large as these classical ones.", "With a U the couplings and magnons may still be too strong. Classical spins order too low, which can hide that in the temperature.", "The remaining notes are on the crystal's structure and ground state.", "In our tests on oxides, the gap in r²SCAN with a U missed measured ones by 0.5 eV on average, and was about as often too wide as too narrow.", "r²SCAN+U+rVV10 can choose the wrong magnetic order, or give one to a crystal that really has none."], "values": {"neel_temperature_K": 13, "mean_field_temperature_K": 19, "curie_weiss_temperature_K": -8.3, "model_keeps_the_order": true, "magnon_bandwidth_meV": 3.6, "fastest_magnon_speed_km_per_s": 0.81, "slowest_magnon_speed_km_per_s": 0.45, "mean_spins_with_what_they_induce_μB": {"Fe": 4.0}, "chief_couplings": [{"pair": "Fe–Fe", "distance_Å": 3.23, "neighbours": 1, "spins": "parallel", "J_meV": 1.31}, {"pair": "Fe–Fe", "distance_Å": 3.33, "neighbours": 2, "spins": "opposed", "J_meV": -1.11}, {"pair": "Fe–Fe", "distance_Å": 3.36, "neighbours": 2, "spins": "opposed", "J_meV": -0.2}, {"pair": "Fe–Fe", "distance_Å": 3.63, "neighbours": 1, "spins": "parallel", "J_meV": 0.62}, {"pair": "Fe–Fe", "distance_Å": 5.62, "neighbours": 1, "spins": "parallel", "J_meV": 0.07}, {"pair": "Fe–Fe", "distance_Å": 5.85, "neighbours": 1, "spins": "parallel", "J_meV": -0.05}, {"pair": "Fe–Fe", "distance_Å": 5.85, "neighbours": 2, "spins": "opposed", "J_meV": 0.02}, {"pair": "Fe–Fe", "distance_Å": 5.87, "neighbours": 1, "spins": "opposed", "J_meV": -0.11}, {"pair": "Fe–Fe", "distance_Å": 5.91, "neighbours": 2, "spins": "parallel", "J_meV": -0.15}, {"pair": "Fe–Fe", "distance_Å": 5.91, "neighbours": 2, "spins": "parallel", "J_meV": -0.01}, {"pair": "Fe–Fe", "distance_Å": 5.97, "neighbours": 2, "spins": "opposed", "J_meV": -0.1}, {"pair": "Fe–Fe", "distance_Å": 6.04, "neighbours": 1, "spins": "opposed", "J_meV": -0.19}, {"pair": "Fe–Fe", "distance_Å": 6.58, "neighbours": 2, "spins": "opposed", "J_meV": -0.22}, {"pair": "Fe–Fe", "distance_Å": 6.64, "neighbours": 2, "spins": "parallel", "J_meV": -0.13}, {"pair": "Fe–Fe", "distance_Å": 6.66, "neighbours": 2, "spins": "parallel", "J_meV": 0.04}, {"pair": "Fe–Fe", "distance_Å": 6.83, "neighbours": 2, "spins": "opposed", "J_meV": -0.02}]}, "structure": {"cell": {"a": 5.971, "b": 6.638, "c": 5.911, "beta": 109.81}, "sites": [["Fe", "4e", 0.0116, 0.1302, 0.2343], ["O", "4e", 0.146, 0.6349, 0.654], ["H", "4e", 0.3192, 0.6388, 0.7119], ["Cl", "4e", 0.2877, 0.1029, 0.673]], "relaxed_in": "r²SCAN+U+rVV10 (U = 2.5 eV on Fe)", "starting_structure": "a guess, made by putting other elements into another crystal's structure, and relaxing or resizing it with learned potentials"}, "ground_state": {"method": "r²SCAN+U+rVV10", "program": "dft", "energy_above_hull_meV_per_atom": 0, "magnetic_order": "antiferromagnetic"}, "notes_on_the_results": {"notes": ["They are fitted to E = −Σ J e·e over pairs of unit vectors, so a positive J favours parallel spins. There are 16 couplings, out to 6.8 Å, which take in those of longer bonds. The fit misses the energies by 0.00 meV per spin, where those energies span 5.0 meV per spin.", "All of one atom's couplings add up to: Fe +5.02 meV. In such a sum each counts as positive where it favours this order. In the model, parallel spins lie 3.6 meV per spin above this order, with the structure held.", "In the model this order is stable against every small turn, so no spiral, canting or other order lies lower."]}, "run_times": {"this_property": ["r²SCAN+U+rVV10 single point, 22 runs (spin-polarised): from 11 s to 34 s (both of those: 32 atoms, 24 k-points) on 16 vCPUs (Intel Xeon), summing to 7.8 min.", "r²SCAN+U+rVV10 single point, 3 runs (16 atoms, 40 k-points, spin-polarised): 36 to 58 s each on 4 vCPUs (Intel Xeon), summing to 2.5 min.", "UppASD, classical Heisenberg Monte Carlo temperature scan with the model's ground state and spin waves (8 spins and 104 couplings per cell, supercells of some thousands of spins): 18 s on 16 vCPUs (Intel Xeon).", "Together these used 2.3 vCPU-hours."]}}